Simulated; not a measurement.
{"material": "amorphous Si₇₈Y₂₂ oxynitride with 78% N", "family": "silicate glasses and oxynitrides", "design": {"base": "Si", "second": "Y", "second_percent": 22, "third": null, "third_percent": 0, "fourth": null, "fourth_percent": 0, "nitrogen": 78}, "nominal_atomic_percent": {"N": 44.95, "O": 12.68, "Si": 33.05, "Y": 9.32}, "method": "The learned potential PET-MAD-S 1.6 cooled 6 melts of about 98 atoms (starting temperature 3800 to 4100 K) at 84 to 91 K/ps, with its pressure corrected to DFT's, to 45% of their starting temperature, and then to 300 K in a few ps. r²SCAN+rVV10 then relaxed each glass's atoms and volume at 0 K. Springs kept the hot anions from pairing. So fast a quench leaves more disorder than a real glass has, and the composition may really crystallise or unmix. VASP then calculated the cells in r²SCAN+rVV10 at one k-point, without spin. A cell counts as relaxed if no force is over 0.15 eV/Å. A learned potential proposes how the ions follow a strain or a field, and directions in which it slides are pinned. That can leave one cell's modulus a fifth too high. The moduli are Voigt's averages, an upper bound. Neighbours are counted within 1.32 times the cation's usual distance to its three nearest anions, and their means are over the cations. The mean bond length averages each kind of bond's median. The formation energy is from the elements' crystals and molecules, whose runs had their own cutoff and k-meshes, with no correction. The electrons' responses are plain r²SCAN's. The spectrum is of independent electrons on a finer mesh, with the empty bands raised by HSE06's shift. Tauc's line is fitted where α is 30,000 to 200,000 per cm, and no gap is given where it ends well below the cells' lowest transitions. The index is at 633 nm, from ε∞ in a finite field, with that spectrum's dispersion.", "check_against_measurements": {"summary": "Against measurements on dense films and bulk glasses of oxides and oxynitrides, this method's mean error, and its root-mean-square error in a change, were: density 1% low and 5% (45 cases); Young's modulus 18% low and 21% (29 cases); index 1% high and 3% (34 cases); dielectric constant κ 3% low and 37% (76 cases); Tauc gap 13% low and 23% (31 cases, and 1 with no value). Over amorphous materials of all sorts, they were 1% high and 2% for 50 bond lengths, and 1% high and 13% for 53 coordination numbers. No formation energy or thermal conductivity was compared.", "properties": {"density": {"bar": "met", "least_change_taken_as_resolved": "12%"}, "Young's modulus": {"bar": "missed, with an error in a change of 21% (23% among films), against a bar of 11% and 64% for predicting no change", "least_change_taken_as_resolved": "26%"}, "refractive index": {"bar": "missed, with an error in a change of 4.1% among films, against a bar of 3.5% and 19% for predicting no change", "least_change_taken_as_resolved": "7%"}, "dielectric constant κ": {"bar": "missed, with an error in a change of 37% (45% among films), against a bar of 15% and 90% for predicting no change", "least_change_taken_as_resolved": "45%"}, "Tauc gap": {"bar": "missed, with an error in a change of 23%, against a bar of 9% and 39% for predicting no change", "least_change_taken_as_resolved": "26%"}, "mean bond length": {"bar": "missed, with an error in a change of 2.7% among films, against a bar of 2% and 22% for predicting no change", "least_change_taken_as_resolved": "4%"}, "mean coordination number": {"bar": "missed, with an error in a change of 13% (15% among films), against a bar of 10% and 69% for predicting no change", "least_change_taken_as_resolved": "17%"}}}, "density_g_per_cm3": {"mean": 3.607, "standard_error": 0.028, "cells": 6}, "youngs_modulus_gpa": {"mean": 192.305, "standard_error": 4.804, "cells": 6}, "refractive_index": {"mean": 2.057, "standard_error": 0.005, "cells": 4}, "static_dielectric_constant": {"mean": 11.459, "standard_error": 0.258, "cells": 4}, "tauc_gap_ev": {"mean": 4.397, "standard_error": 0.061, "cells": 4}, "mean_coordination": {"mean": 4.596, "standard_error": 0.052, "cells": 6}, "mean_bond_length_angstrom": {"mean": 1.953, "standard_error": 0.01, "cells": 6}, "formation_energy_ev_per_atom": {"mean": -1.678, "standard_error": 0.009, "cells": 6}, "reuss_lower_bound_on_youngs_modulus_gpa": 187.176, "neighbours": {"N": {"Si": {"number": 2.468, "median_distance_angstrom": 1.735}, "Y": {"number": 1.057, "median_distance_angstrom": 2.466}}, "O": {"Si": {"number": 1.733, "median_distance_angstrom": 1.667}, "Y": {"number": 1.133, "median_distance_angstrom": 2.378}}, "Si": {"N": {"number": 3.354, "median_distance_angstrom": 1.735}, "O": {"number": 0.667, "median_distance_angstrom": 1.667}}, "Y": {"N": {"number": 5.091, "median_distance_angstrom": 2.466}, "O": {"number": 1.545, "median_distance_angstrom": 2.378}}}, "spectrum": {"note": "Near and below the gap it includes the defect states that so fast a quench leaves.", "photon_energy_ev": [3.4, 3.9, 4.4, 4.9, 5.4, 5.9, 6.4, 6.9, 7.4], "epsilon_2": [0.0, 0.0, 0.055, 0.259, 0.673, 1.423, 2.178, 2.898, 3.637]}, "notes_on_the_results": {"remarks": ["HSE06's highest filled and lowest empty levels at Γ, which may be a defect's, lie 4.21, 4.20, 4.17, 4.33 eV apart in the cells. It puts the six levels on each side of the gap 0.92 eV further apart, on average, than r²SCAN does.", "Tauc's line is fitted to the cells' mean r²SCAN spectrum of independent electrons, raised by that much, where α is 30,000 to 200,000 cm⁻¹. α first reaches 10,000 cm⁻¹ at 4.60 eV and 100,000 cm⁻¹ at 5.55 eV.", "The cells' own indices are 2.068, 2.055, 2.062, 2.044, and those cells' mean density is 3.644 g/cm³."]}, "run_times": ["melt and quench on the learned potential PET-MAD-S 1.6 (with VASP's single points, to correct its pressure), 6 runs (97 to 99 atoms): 2,909 to 5,270 s each on 4 vCPUs (AMD EPYC, Intel Xeon).", "r²SCAN+rVV10 relaxation in VASP, 6 runs (97 to 99 atoms): 177 to 574 s each on 16 vCPUs (AMD EPYC, Intel Xeon).", "r²SCAN response to a field in VASP, 4 runs (97 to 99 atoms): 1,291 to 1,931 s each on 16 vCPUs (AMD EPYC).", "r²SCAN+rVV10 force constants in VASP, 4 runs (97 to 99 atoms): 329 to 759 s each on 16 vCPUs (AMD EPYC, Intel Xeon).", "r²SCAN+rVV10 elastic constants in VASP, 6 runs (97 to 99 atoms): 440 to 1,134 s each on 16 vCPUs (AMD EPYC, Intel Xeon).", "HSE06 levels in VASP, 4 runs (97 to 99 atoms): 159 to 210 s each on 16 vCPUs (AMD EPYC, Intel Xeon).", "r²SCAN optical spectrum in VASP, 4 runs (97 to 99 atoms): 398 to 796 s each on 16 vCPUs (AMD EPYC)."]}